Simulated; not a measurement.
{"case": "N in place of Si at the interface of PtSi(001) on Si(001)", "method": "The results below are calculated by density functional theory, and not measured. Each follows the name of its functional. The learned potential PET-MAD relaxed 319 starting structures. From its lowest, undistorted sites and displacements of the best, r²SCAN in our DFT code (PAW, 500 eV, Gaussian smearing of 0.1 eV) relaxed 36 to 0.02 eV/Å on a shifted 2×2 k-mesh, and gave the listed sites' values on 4×4. The slab has a dipole correction. Its two ends are held, at the distance that PET-MAD's relaxation or else the clean cell gave, unless r²SCAN's stress across it was over 0.3 GPa and so reset that. HSE06, also in our DFT code, ran on the whole cell at r²SCAN's structures. Its value is its difference from r²SCAN on 2×2, added to r²SCAN's. Taking that on 2×2 with another shift instead moves the energies and shifts that are given by up to 0.01 eV. For 3 of HSE06's sites our DFT code warned that a state with a gap or unpaired electrons might lie lower, which wasn't pursued. Band edges are the bulk crystal's in the same functional, placed in the cell by the potential at its atoms. A site has spin only where a moment is given. Nothing has spin–orbit coupling.", "check_against_measurements": "This method failed its check against measurements: r²SCAN missed 14 segregation and partition energies at silicides and germanides by 0.46 eV (root mean square), against 0.28 eV for guessing zero, though nearly all of those rest on one study each and about half weren't at equilibrium. Its shifts at the lowest site missed 22 measured changes in the effective barrier, mostly at unknown densities of dopant, by 0.26 eV, against 0.29 eV for guessing no change, and had the right sign for only 11 of the 15 that were 0.1 eV or more. No measurement tested the segregation energy from the semiconductor's interior, which site is lowest, the barriers themselves, or any value in HSE06 or at the lower density.", "numerical_checks": "In 24 cases at contacts, r²SCAN single points in VASP came within 0.08 eV of our DFT code's for one segregation energy each and any shift, and a finer k-mesh moved those by up to 0.04 eV. A longer search found no lower site for that energy but for a form of Se in Si that only a dense sheet can take. A slab thinner by a fifth moved four dopants' energies at one contact by up to 0.07 eV from the semiconductor's interior and 0.13 eV from the metal's.", "limits": "This is one ordered interface at 0 K, with one dopant atom in each cell. It has no steps, dislocations, vacancies, clusters or second phases, which can dominate a real sample, and nothing tests whether so much of the dopant would dissolve.", "interface": "Calculated figures here are r²SCAN's, unless another method is named. PtSi (MnP type, space group Pnma, with a = 5.61, b = 3.61 and c = 5.95 Å before straining) is laid with its (001) face on Si(001), and its [0 1 0] direction along the semiconductor's [1 0 0]. The semiconductor has r²SCAN's own lattice, and the contact is strained to fit it, by +0.5% along that direction and −3.0% across it. That leaves it under a mean compression of 2.9 GPa, which a relaxed film lacks. That stress raises a dopant's energy inside the contact by about 0.09 eV for each 5 Å³ that it adds, and does the opposite for one that shrinks the crystal. This orientation was picked because it fits a small cell, and needn't be the one in which a real film grows. Inside the contact, atoms have relaxed 0.07 Å (root mean square) off the strained crystal's sites. The Si ends in a plane of 8 Si, with 2 bonds between those atoms. The next plane has 2 Si, and the one over it 6 Si. The bonds from the semiconductor to the contact, up to 1.2 times the sum of the covalent radii, are 10 Si–Si of 2.32 to 2.49 Å and 2 Si–Pt of 2.44 Å. The contact lacks 1 Pt, whose site 2.6 Å over the boundary is empty. The slab has 29 Å of the semiconductor under 15 Å of the contact. The contact's far face is held on the strained crystal's sites, and is bare. Hydrogen closes every bond of the semiconductor's far face. The learned potential PET-MAD searched over where each crystal ends and how the two lie, with single atoms of Pt and Si added or removed, and r²SCAN relaxed 10 of its lowest structures. The lowest of those was taken. Short anneals with that potential then found no lower arrangement of the same atoms. The search may have missed a lower structure, and kept only abrupt ones, so any mixing or further reaction of the two crystals is left out. The structure wasn't compared with a measured one.", "definitions": "The segregation energy is that of the cell with N on the lowest site found at the interface, less that with it on the lowest found in one side's interior, both in place of Si. It is negative where the dopant prefers the interface, which reaches from about 3.7 Å under the boundary to 3.6 Å over it. The boundary is the height at which Si, below, meets PtSi. The energies in sites count from that lowest site at the interface. Every cell is neutral and has one dopant, so in an interior too the dopants form a sheet. Its carriers can pass to the other side, 1 to 2 nm away, so that reference isn't a bulk crystal's at a set Fermi level. The shift is the doped cell's barrier for electrons less the clean cell's, from the electrostatic potential at the deep atoms of each side, so that it includes any band bending in the first 1 to 2 nm. The barrier for holes changes by as much the other way. A barrier lies between the Fermi level and a band edge of bulk Si, and is negative where the Fermi level is in that band. N was also tried in place of Pt or as an interstitial, with DFT only where the potential put that near the lowest. Sites that replace different atoms are compared at the chemical potentials that the crystals Si and PtSi set.", "warnings": ["There is no value at a lower density, so how far the results are from a lone dopant's is untested.", "Some of these results are doubtful; see the notes after them."], "dopant_density_in_1e14_per_cm2": 0.84, "segregation_energy_eV": {"from the interior of Si": {"r2SCAN": -1.83, "HSE06": null}, "from the interior of PtSi": {"r2SCAN": -2.66, "HSE06": -2.7}}, "electron_barrier_shift_eV": {"r2SCAN": 0.04, "HSE06": 0.13}, "lowest_site_at_the_interface": {"relaxed_in": "r2SCAN", "place": "the first atomic layer of PtSi", "sort": "in place of Si", "height_over_the_boundary_A": 0.0, "neighbours": "3 Si at 1.76 to 1.82 Å", "replaces_atom": 207, "moved_off_that_site_A": 0.7, "largest_move_of_another_atom_A": 0.7}, "partition_energy_eV": {"inside PtSi less inside Si": {"r2SCAN": 0.82, "HSE06": null}}, "barriers_eV": {"r2SCAN": {"clean": {"for electrons": 0.75, "for holes": 0.03}, "doped": {"for electrons": 0.79, "for holes": -0.01}}, "HSE06": {"clean": {"for electrons": 1.0, "for holes": 0.15}, "doped": {"for electrons": 1.13, "for holes": 0.02}}}, "over_all_sorts_of_site_in_r2SCAN": {"lowest_sort": {"at the interface": "as an interstitial", "inside Si": "as an interstitial", "inside PtSi": "in place of Pt"}, "segregation_energy_eV": {"from the interior of Si": -2.79, "from the interior of PtSi": -1.72}, "electron_barrier_shift_eV": -0.03}, "sites": [{"relaxed_in": "r2SCAN", "place": "the interior of Si", "sort": "in place of Si", "height_over_the_boundary_A": -15.9, "neighbours": "3 Si at 1.84 to 1.85 Å", "replaces_atom": 83, "moved_off_that_site_A": 0.6, "moment_muB": {"r2SCAN": 0.9}, "counts_as_the_interface": false, "energy_eV": {"r2SCAN": 1.83, "HSE06": null}}, {"relaxed_in": "r2SCAN", "place": "the interior of Si", "sort": "in place of Si", "height_over_the_boundary_A": -15.6, "neighbours": "4 Si at 2.02 to 2.03 Å", "replaces_atom": 83, "counts_as_the_interface": false, "energy_eV": {"r2SCAN": 1.95}, "raises_the_upper_ends_levels_against_the_lowers_by_eV": {"r2SCAN": 0.55}}, {"relaxed_in": "r2SCAN", "place": "the interior of Si", "sort": "as an interstitial", "height_over_the_boundary_A": -15.6, "neighbours": "3 Si at 1.72 to 1.77 Å", "largest_move_of_another_atom_A": 0.7, "moment_muB": {"r2SCAN": 0.8}, "counts_as_the_interface": false, "energy_eV": {"r2SCAN": 1.62}, "raises_the_upper_ends_levels_against_the_lowers_by_eV": {"r2SCAN": 0.34}}, {"relaxed_in": "r2SCAN", "place": "the seventh atomic layer of Si", "sort": "in place of Si", "height_over_the_boundary_A": -8.8, "neighbours": "4 Si at 2.01 to 2.04 Å", "replaces_atom": 106, "counts_as_the_interface": false, "energy_eV": {"r2SCAN": 1.82}, "raises_the_upper_ends_levels_against_the_lowers_by_eV": {"r2SCAN": 0.55}}, {"relaxed_in": "r2SCAN", "place": "the third atomic layer of Si", "sort": "in place of Si", "height_over_the_boundary_A": -3.5, "neighbours": "4 Si at 1.96 to 2.03 Å", "replaces_atom": 160, "counts_as_the_interface": true, "energy_eV": {"r2SCAN": 1.06, "HSE06": 0.81}, "electron_barrier_shift_eV": {"r2SCAN": -0.36, "HSE06": -0.47}}, {"relaxed_in": "r2SCAN", "place": "the first atomic layer of Si", "sort": "in place of Si", "height_over_the_boundary_A": -1.1, "neighbours": "3 Si at 1.81 to 1.83 Å", "replaces_atom": 182, "moved_off_that_site_A": 0.8, "counts_as_the_interface": true, "energy_eV": {"r2SCAN": 0.05, "HSE06": -0.08}, "electron_barrier_shift_eV": {"r2SCAN": -0.03, "HSE06": -0.06}}, {"relaxed_in": "r2SCAN", "place": "the first atomic layer of Si", "sort": "in place of Si", "height_over_the_boundary_A": -1.1, "neighbours": "3 Si at 1.79 to 1.84 Å", "replaces_atom": 167, "moved_off_that_site_A": 0.6, "counts_as_the_interface": true, "energy_eV": {"r2SCAN": 0.21}, "electron_barrier_shift_eV": {"r2SCAN": -0.04}}, {"relaxed_in": "r2SCAN", "place": "the first atomic layer of Si", "sort": "in place of Si", "height_over_the_boundary_A": -0.9, "neighbours": "3 Si at 1.80 to 1.85 Å", "replaces_atom": 187, "moved_off_that_site_A": 0.8, "largest_move_of_another_atom_A": 0.9, "counts_as_the_interface": true, "energy_eV": {"r2SCAN": 0.15}, "electron_barrier_shift_eV": {"r2SCAN": -0.08}}, {"relaxed_in": "r2SCAN", "place": "the interface", "sort": "as an interstitial", "height_over_the_boundary_A": -0.7, "neighbours": "3 Si at 1.74 Å", "largest_move_of_another_atom_A": 1.2, "counts_as_the_interface": true, "energy_eV": {"r2SCAN": -1.18, "HSE06": -1.36}, "electron_barrier_shift_eV": {"r2SCAN": -0.03, "HSE06": -0.06}}, {"relaxed_in": "r2SCAN", "place": "the first atomic layer of PtSi", "sort": "in place of Si", "height_over_the_boundary_A": 0.0, "neighbours": "3 Si at 1.76 to 1.82 Å", "replaces_atom": 207, "moved_off_that_site_A": 0.7, "largest_move_of_another_atom_A": 0.7, "counts_as_the_interface": true, "energy_eV": {"r2SCAN": 0.0, "HSE06": 0.0}, "electron_barrier_shift_eV": {"r2SCAN": 0.04, "HSE06": 0.13}}, {"relaxed_in": "r2SCAN", "place": "the interior of PtSi", "sort": "in place of Si", "height_over_the_boundary_A": 5.9, "neighbours": "2 Si at 1.79 to 1.81 Å and 2 Pt at 2.19 to 2.28 Å", "replaces_atom": 282, "moved_off_that_site_A": 1.5, "largest_move_of_another_atom_A": 1.3, "counts_as_the_interface": false, "energy_eV": {"r2SCAN": 2.66, "HSE06": 2.7}}, {"relaxed_in": "r2SCAN", "place": "the interior of PtSi", "sort": "in place of Pt", "height_over_the_boundary_A": 7.2, "neighbours": "3 Si at 1.72 to 1.75 Å", "replaces_atom": 253, "moved_off_that_site_A": 1.4, "counts_as_the_interface": false, "energy_eV": {"r2SCAN": 0.54}}, {"relaxed_in": "r2SCAN", "place": "the interior of PtSi", "sort": "in place of Pt", "height_over_the_boundary_A": 7.2, "neighbours": "3 Si at 1.72 to 1.75 Å", "replaces_atom": 292, "moved_off_that_site_A": 1.4, "counts_as_the_interface": false, "energy_eV": {"r2SCAN": 0.62}}], "change_in_an_electrons_potential_energy": {"about": "In r²SCAN, with the dopant on that lowest site: the median over the other atoms in slices of 4 Å, against the deep atoms of Si.", "height_over_the_boundary_A": [-29, -27, -22, -18, -14, -10, -6, -2, 2, 6, 10, 14], "eV": [0.0, 0.0, 0.0, 0.0, 0.01, 0.02, 0.05, 0.07, -0.03, -0.03, -0.04, -0.04]}, "why_null": ["For HSE06's segregation energy from Si, HSE06's partition energy and an energy in sites: a run gave no sound result."], "structures": {"about": "Cartesian positions in Å, both relaxed in r²SCAN. The doped one has the lowest site at the interface, and began from PET-MAD's relaxed structure. Atoms count from 1.", "cell": [[7.6993, 7.6993, 0.0], [-7.6993, 7.6993, 0.0], [0.0, 0.0, 58.7705]], "boundary_z": 37.02, "held_atoms": [1, 2, 9, 10, 17, 18, 25, 26, 33, 34, 41, 42, 49, 50, 57, 58, 65, 66, 67, 68, 69, 70, 71, 72, 73, 74, 75, 76, 77, 78, 79, 80, 245, 246, 247, 248, 258, 259, 260, 261, 271, 272, 273, 274, 284, 285, 286, 287, 297, 298, 299, 300, 310, 311, 312, 313], "clean": ["Si 7.388 7.701 7.873", "Si 0.037 1.927 9.159", "Si -5.742 5.777 10.518", "Si -5.779 7.702 11.878", "Si 3.845 11.553 13.239", "Si -3.850 5.779 14.600", "Si -1.925 1.930 15.961", "Si -1.925 3.855 17.322", "Si -0.311 3.851 7.873", "Si 0.037 5.776 9.159", "Si -5.742 9.627 10.518", "Si 1.921 3.853 11.878", "Si -3.854 7.703 13.239", "Si -3.850 9.629 14.600", "Si -1.925 5.780 15.960", "Si -1.925 7.705 17.322", "Si 3.539 11.551 7.873", "Si -3.813 5.776 9.159", "Si -1.892 1.928 10.518", "Si -1.929 3.853 11.878", "Si 7.695 7.703 13.239", "Si -0.001 1.929 14.599", "Si -5.775 5.780 15.960", "Si -5.775 7.705 17.321", "Si -4.161 7.701 7.873", "Si -3.813 9.626 9.159", "Si -1.892 5.777 10.518", "Si -1.929 7.702 11.878", "Si -0.004 3.854 13.239", "Si 0.000 5.779 14.599", "Si 1.924 1.930 15.960", "Si 1.924 3.855 17.322", "Si 3.538 3.851 7.873", "Si 3.886 5.776 9.159", "Si -1.892 9.627 10.518", "Si -1.929 11.552 11.878", "Si -0.004 7.703 13.239", "Si -0.001 9.629 14.599", "Si 1.924 5.780 15.961", "Si 1.924 7.705 17.322", "Si 3.538 7.701 7.873", "Si 3.886 9.626 9.159", "Si -1.892 13.477 10.518", "Si 5.770 7.702 11.878", "Si -0.004 11.553 13.239", "Si -0.001 13.478 14.599", "Si 1.924 9.629 15.960", "Si 1.924 11.555 17.322", "Si -0.311 7.701 7.873", "Si 0.037 9.626 9.159", "Si 1.957 5.777 10.518", "Si 1.921 7.703 11.878", "Si 3.845 3.854 13.239", "Si 3.849 5.779 14.600", "Si -1.925 9.629 15.961", "Si -1.925 11.555 17.322", "Si -0.311 11.551 7.873", "Si 0.037 13.476 9.159", "Si 1.957 9.627 10.518", "Si 1.921 11.552 11.878", "Si 3.845 7.703 13.239", "Si 3.849 9.629 14.600", "Si 5.774 5.780 15.960", "Si 5.774 7.705 17.322", "H 5.915 7.701 7.670", "H -7.444 7.701 6.500", "H 0.256 3.851 6.500", "H -1.784 3.851 7.670", "H -3.594 3.851 6.500", "H 2.065 11.551 7.670", "H -3.594 7.701 6.500", "H -5.634 7.701 7.670", "H 2.065 3.851 7.670", "H -3.594 11.551 6.500", "H 4.105 7.701 6.500", "H 2.065 7.701 7.670", "H 0.256 7.701 6.500", "H -1.784 7.701 7.670", "H 0.256 11.551 6.500", "H -1.784 11.551 7.670", "Si 0.000 0.006 18.683", "Si 0.000 1.931 20.044", "Si -5.773 5.782 21.406", "Si -5.771 7.707 22.766", "Si -3.847 3.858 24.129", "Si -3.846 5.784 25.489", "Si -1.915 1.934 26.848", "Si -1.909 3.861 28.206", "Si 0.001 15.401 29.560", "Si 0.000 3.856 18.683", "Si 0.001 5.781 20.044", "Si 1.926 1.932 21.404", "Si 1.927 3.857 22.764", "Si -3.847 7.709 24.129", "Si -3.844 9.634 25.490", "Si -1.916 5.784 26.846", "Si -1.918 7.703 28.215", "Si 0.007 3.853 29.586", "Si -3.850 3.856 18.682", "Si -3.849 5.780 20.043", "Si -1.924 1.932 21.406", "Si -1.923 3.858 22.767", "Si 0.003 0.008 24.125", "Si 0.005 1.933 25.485", "Si -5.773 5.782 26.847", "Si -5.772 7.709 28.203", "Si 3.857 11.541 29.546", "Si -3.850 7.705 18.682", "Si -3.849 9.631 20.043", "Si -1.925 5.781 21.404", "Si -1.924 7.706 22.765", "Si 0.003 3.859 24.126", "Si 0.006 5.784 25.487", "Si 1.930 1.936 26.847", "Si 1.927 3.855 28.216", "Si -3.851 7.690 29.564", "Si 3.850 3.856 18.683", "Si 3.850 5.782 20.043", "Si -1.925 9.632 21.405", "Si -1.925 11.558 22.765", "Si 0.000 7.708 24.125", "Si -0.004 9.632 25.486", "Si 1.925 5.785 26.858", "Si 1.925 7.717 28.214", "Si 3.853 3.867 29.574", "Si 3.849 7.706 18.683", "Si 3.850 9.631 20.044", "Si 5.774 5.783 21.405", "Si 5.774 7.708 22.768", "Si -0.002 11.558 24.127", "Si 0.000 13.483 25.488", "Si 1.916 9.636 26.847", "Si 1.917 11.558 28.210", "Si 3.849 7.732 29.575", "Si 0.000 7.706 18.683", "Si 0.000 9.631 20.044", "Si 1.926 5.783 21.405", "Si 1.926 7.709 22.766", "Si 3.850 3.858 24.127", "Si 3.846 5.782 25.489", "Si -1.922 9.635 26.859", "Si -1.921 11.568 28.214", "Si 0.005 7.715 29.582", "Si 0.000 11.556 18.683", "Si 0.001 13.481 20.045", "Si 1.926 9.633 21.405", "Si 1.926 11.557 22.768", "Si 3.849 7.710 24.131", "Si 3.851 9.636 25.495", "Si 5.770 5.785 26.845", "Si 5.772 7.707 28.208", "Si -0.003 11.584 29.586", "Si -0.026 1.907 30.930", "Si 1.952 13.450 32.328", "Si -5.702 7.692 33.640", "Si -3.805 3.866 35.079", "Si -3.688 5.878 36.308", "Si 0.020 5.785 30.943", "Si -5.782 9.588 32.236", "Si 1.932 3.808 33.561", "Si -3.766 7.810 35.014", "Si -3.224 9.709 36.348", "Si -3.864 5.743 30.907", "Si 5.778 9.621 32.353", "Si -1.896 3.865 33.688", "Si -7.620 7.648 34.977", "Si 0.213 1.956 36.176", "Si -3.842 9.621 30.907", "Si -1.943 5.735 32.245", "Si -1.926 7.652 33.565", "Si 0.083 3.948 34.993", "Si 0.628 5.841 36.339", "Si 3.851 5.810 30.923", "Si -1.924 9.634 32.275", "Si -1.957 11.607 33.585", "Si -0.029 7.664 34.933", "Si -0.787 9.536 36.165", "Si 3.867 9.655 30.955", "Si 5.760 5.849 32.297", "Si 5.735 7.719 33.777", "Si -0.129 11.524 35.057", "Si -0.045 13.456 36.441", "Si 0.006 9.655 30.932", "Si 1.953 5.812 32.312", "Si 1.931 7.794 33.654", "Si 3.827 3.830 34.933", "Si 3.072 5.700 36.180", "Si 0.013 13.511 30.965", "Si 1.931 9.691 32.297", "Si 1.902 11.555 33.764", "Si 3.755 7.747 35.186", "Si 3.790 9.749 36.647", "Pt 0.093 6.270 38.673", "Pt 3.129 5.503 41.977", "Pt -2.775 11.153 42.594", "Pt 1.738 3.977 39.508", "Si 2.109 6.350 39.981", "Si 3.740 4.859 38.265", "Si -4.591 10.529 41.111", "Pt -3.806 10.092 38.690", "Pt -0.753 9.310 41.949", "Pt 1.087 7.320 42.585", "Pt -2.132 7.778 39.494", "Si -1.748 10.164 39.949", "Si -0.088 8.738 38.258", "Si -0.755 6.728 41.108", "Si 6.038 9.318 37.501", "Pt -2.739 3.463 39.058", "Pt 0.606 2.972 42.001", "Pt -5.290 8.627 42.569", "Pt -0.483 1.854 39.667", "Si -0.611 4.237 40.066", "Si 1.564 1.822 38.108", "Si -7.222 8.011 41.266", "Si 2.033 13.358 37.536", "Pt -6.547 7.315 39.065", "Pt -3.389 6.690 41.875", "Pt -1.451 4.789 42.484", "Si -4.453 7.938 39.997", "Si -2.215 5.683 38.151", "Si -3.489 4.249 41.149", "Pt 2.264 8.470 38.983", "Pt 5.771 8.152 41.946", "Pt -0.234 13.695 42.609", "Pt 4.494 6.758 39.697", "Si 4.357 9.133 40.195", "Si 6.459 7.060 38.195", "Si -2.095 13.064 41.233", "Pt -1.598 12.302 38.996", "Pt 1.892 11.986 41.955", "Pt 3.638 9.868 42.587", "Pt 0.654 10.643 39.713", "Si 0.496 13.011 40.188", "Si 2.595 11.126 38.342", "Si 1.773 9.237 41.227", "Si 1.165 4.891 43.258", "Pt -0.154 6.008 44.914", "Pt 3.211 5.586 47.955", "Pt -2.737 11.175 48.561", "Pt 1.944 4.250 45.627", "Si 1.220 4.907 49.340", "Si 1.852 6.658 46.273", "Si 3.841 4.803 44.258", "Si -4.641 10.587 47.260", "Pt -0.097 6.026 50.924", "Pt 1.828 4.101 51.614", "Si 1.853 6.643 52.270", "Si 3.778 4.718 50.268", "Si -2.737 8.671 43.203", "Pt -3.993 9.844 44.934", "Pt -0.635 9.436 47.956", "Pt 1.109 7.326 48.557", "Pt -1.909 8.081 45.610", "Si -2.631 8.755 49.337", "Si -2.002 10.489 46.275", "Si -0.016 8.648 44.250", "Si -0.800 6.741 47.256", "Pt -3.946 9.876 50.924", "Pt -2.021 7.951 51.614", "Si -1.996 10.492 52.270", "Si -0.071 8.567 50.268", "Si -1.404 2.366 43.216", "Pt -2.714 3.455 44.885", "Pt 0.645 3.017 47.959", "Pt -5.308 8.605 48.561", "Pt -0.613 1.698 45.609", "Si -1.346 2.341 49.339", "Si -0.722 4.101 46.263", "Si 1.294 2.256 44.241", "Si -7.219 8.039 47.262", "Pt -2.663 3.460 50.924", "Pt -0.738 1.535 51.614", "Si -0.713 4.076 52.270", "Si 1.212 2.151 50.268", "Si -5.297 6.191 43.237", "Pt -6.585 7.283 44.915", "Pt -3.208 6.861 47.957", "Pt -1.457 4.755 48.557", "Pt -4.468 5.541 45.592", "Si -5.197 6.188 49.341", "Si -4.574 7.943 46.271", "Si -2.571 6.098 44.188", "Si -3.363 4.194 47.247", "Pt -6.513 7.309 50.924", "Pt -4.588 5.385 51.614", "Si -4.563 7.926 52.270", "Si -2.638 6.001 50.268", "Si 3.737 7.454 43.221", "Pt 2.404 8.555 44.925", "Pt 5.777 8.159 47.954", "Pt -0.178 13.740 48.551", "Pt 4.525 6.826 45.604", "Si 3.786 7.479 49.333", "Si 4.422 9.238 46.248", "Si 6.399 7.413 44.230", "Si -2.083 13.161 47.250", "Pt 2.470 8.593 50.924", "Pt 4.395 6.668 51.614", "Si 4.420 9.209 52.270", "Si 6.345 7.284 50.268", "Si -0.152 11.267 43.215", "Pt -1.460 12.380 44.933", "Pt 1.931 12.009 47.949", "Pt 3.676 9.900 48.542", "Pt 0.671 10.666 45.599", "Si -0.060 11.325 49.337", "Si 0.550 13.070 46.258", "Si 2.553 11.247 44.225", "Si 1.770 9.313 47.250", "Pt -1.380 12.442 50.924", "Pt 0.545 10.517 51.614", "Si 0.570 13.059 52.270", "Si 2.495 11.134 50.268"], "doped": ["Si 7.388 7.701 7.959", "Si 0.037 1.927 9.245", "Si -5.742 5.761 10.603", "Si -5.783 7.682 11.962", "Si 3.840 11.520 13.322", "Si -3.859 5.741 14.683", "Si -1.935 1.879 16.043", "Si -1.937 3.800 17.404", "Si -0.311 3.851 7.959", "Si 0.037 5.776 9.244", "Si -5.742 9.611 10.603", "Si 1.916 3.832 11.963", "Si -3.859 7.670 13.322", "Si -3.858 9.591 14.683", "Si -1.934 5.729 16.043", "Si -1.937 7.650 17.404", "Si 3.539 11.551 7.959", "Si -3.813 5.776 9.244", "Si -1.893 1.911 10.603", "Si -1.934 3.832 11.962", "Si 7.689 7.670 13.322", "Si -0.009 1.891 14.683", "Si -5.784 5.729 16.043", "Si -5.787 7.650 17.403", "Si -4.161 7.701 7.959", "Si -3.813 9.626 9.244", "Si -1.893 5.761 10.603", "Si -1.934 7.682 11.962", "Si -0.010 3.820 13.322", "Si -0.009 5.741 14.682", "Si 1.915 1.879 16.043", "Si 1.912 3.800 17.403", "Si 3.538 3.851 7.959", "Si 3.886 5.776 9.244", "Si -1.893 9.611 10.603", "Si -1.934 11.531 11.962", "Si -0.010 7.670 13.322", "Si -0.009 9.591 14.683", "Si 1.915 5.729 16.043", "Si 1.912 7.650 17.404", "Si 3.538 7.701 7.959", "Si 3.886 9.626 9.244", "Si -1.893 13.460 10.603", "Si 5.765 7.682 11.962", "Si -0.010 11.520 13.322", "Si -0.009 13.441 14.683", "Si 1.915 9.579 16.043", "Si 1.912 11.499 17.403", "Si -0.311 7.701 7.959", "Si 0.037 9.626 9.244", "Si 1.956 5.761 10.603", "Si 1.916 7.682 11.962", "Si 3.840 3.820 13.322", "Si 3.841 5.741 14.683", "Si -1.935 9.579 16.043", "Si -1.937 11.500 17.404", "Si -0.311 11.551 7.959", "Si 0.037 13.476 9.245", "Si 1.956 9.611 10.603", "Si 1.916 11.531 11.963", "Si 3.840 7.670 13.322", "Si 3.841 9.591 14.683", "Si 5.765 5.729 16.043", "Si 5.762 7.649 17.404", "H 5.915 7.701 7.756", "H -7.444 7.701 6.586", "H 0.256 3.851 6.586", "H -1.784 3.851 7.756", "H -3.594 3.851 6.586", "H 2.065 11.551 7.756", "H -3.594 7.701 6.586", "H -5.634 7.701 7.756", "H 2.065 3.851 7.756", "H -3.594 11.551 6.586", "H 4.105 7.701 6.586", "H 2.065 7.701 7.756", "H 0.256 7.701 6.586", "H -1.784 7.701 7.756", "H 0.256 11.551 6.586", "H -1.784 11.551 7.756", "Si -0.013 -0.062 18.764", "Si -0.016 1.859 20.125", "Si -5.790 5.696 21.488", "Si -5.792 7.618 22.847", "Si -3.866 3.754 24.210", "Si -3.867 5.680 25.566", "Si -1.946 1.804 26.938", "Si -1.944 3.737 28.283", "Si -0.018 15.256 29.647", "Si -0.013 3.788 18.764", "Si -0.015 5.708 20.125", "Si 1.908 1.846 21.485", "Si 1.905 3.765 22.848", "Si -3.866 7.607 24.206", "Si -3.866 9.527 25.570", "Si -1.942 5.667 26.927", "Si -1.947 7.580 28.303", "Si -0.025 3.713 29.651", "Si -3.863 3.788 18.763", "Si -3.866 5.708 20.125", "Si -1.941 1.847 21.485", "Si -1.944 3.768 22.846", "Si -0.021 -0.096 24.205", "Si -0.025 1.824 25.567", "Si -5.794 5.667 26.922", "Si -5.799 7.590 28.280", "Si 3.825 11.413 29.628", "Si -3.863 7.637 18.764", "Si -3.866 9.559 20.125", "Si -1.942 5.696 21.484", "Si -1.944 7.617 22.843", "Si -0.021 3.755 24.208", "Si -0.019 5.679 25.567", "Si 1.902 1.816 26.919", "Si 1.896 3.731 28.285", "Si -3.884 7.566 29.649", "Si 3.836 3.788 18.764", "Si 3.833 5.708 20.125", "Si -1.941 9.547 21.484", "Si -1.944 11.468 22.845", "Si -0.021 7.606 24.204", "Si -0.029 9.524 25.567", "Si 1.901 5.666 26.932", "Si 1.898 7.591 28.291", "Si 3.814 3.723 29.651", "Si 3.836 7.638 18.764", "Si 3.834 9.559 20.125", "Si 5.758 5.697 21.484", "Si 5.755 7.617 22.845", "Si -0.022 11.454 24.207", "Si -0.024 13.375 25.568", "Si 1.896 9.512 26.920", "Si 1.901 11.434 28.274", "Si 3.813 7.579 29.662", "Si -0.013 7.638 18.765", "Si -0.015 9.559 20.124", "Si 1.908 5.696 21.487", "Si 1.906 7.619 22.846", "Si 3.830 3.754 24.206", "Si 3.823 5.675 25.565", "Si -1.947 9.513 26.941", "Si -1.952 11.443 28.296", "Si -0.018 7.575 29.664", "Si -0.013 11.488 18.764", "Si -0.015 13.408 20.126", "Si 1.909 9.547 21.485", "Si 1.907 11.466 22.850", "Si 3.829 7.605 24.206", "Si 3.830 9.523 25.572", "Si 5.745 5.662 26.924", "Si 5.744 7.568 28.301", "Si -0.015 11.447 29.642", "Si -0.053 1.771 31.002", "Si 1.937 13.292 32.456", "Si -5.764 7.547 33.774", "Si -3.782 3.615 35.255", "Si -3.632 5.764 36.329", "Si -0.023 5.630 31.016", "Si -5.833 9.424 32.338", "Si 1.843 3.599 33.721", "Si -3.775 7.701 35.064", "Si -3.217 9.582 36.441", "Si -3.909 5.620 30.992", "Si 5.756 9.479 32.422", "Si -1.953 3.736 33.758", "Si -7.702 7.452 35.112", "Si -0.269 1.732 36.346", "Si -3.883 9.488 31.006", "Si -1.988 5.604 32.316", "Si -1.944 7.535 33.618", "Si -0.054 3.764 35.154", "Si 0.617 5.704 36.423", "Si 3.791 5.644 31.014", "Si -1.936 9.511 32.337", "Si -1.963 11.472 33.657", "Si -0.054 7.515 34.999", "Si -0.788 9.416 36.204", "Si 3.849 9.511 31.020", "Si 5.745 5.675 32.318", "Si 5.739 7.525 33.771", "Si -0.094 11.368 35.096", "Si -0.063 13.222 36.554", "Si -0.011 9.528 30.992", "Si 1.879 5.606 32.416", "Si 1.876 7.621 33.676", "Si 3.809 3.658 34.996", "Si 3.070 5.547 36.194", "Si 0.017 13.349 31.041", "Si 1.917 9.535 32.351", "Si 1.941 11.358 33.865", "Si 3.747 7.517 35.090", "Si 4.094 9.272 36.647", "Pt 0.117 6.303 38.731", "Pt 3.133 5.563 41.943", "Pt -2.758 11.215 42.501", "Pt 1.898 4.174 39.553", "Si 2.039 6.752 40.052", "Si 3.981 4.866 38.237", "Si -4.622 10.541 41.115", "Pt -3.873 10.043 38.753", "Pt -0.798 9.341 41.877", "Pt 1.109 7.388 42.532", "Pt -2.081 7.891 39.512", "Si -1.831 10.581 39.918", "Si 0.072 8.736 38.259", "Si -0.774 6.757 41.117", "N 5.828 8.924 37.035", "Pt -2.696 3.681 39.225", "Pt 0.657 3.081 42.000", "Pt -5.316 8.637 42.618", "Pt -0.562 1.729 39.839", "Si -0.477 4.219 40.042", "Si 1.306 1.970 38.191", "Si -7.201 7.967 41.352", "Si 2.069 13.416 37.522", "Pt -6.489 7.319 39.100", "Pt -3.328 6.803 41.899", "Pt -1.473 4.821 42.530", "Si -4.435 7.970 40.023", "Si -2.215 5.834 38.196", "Si -3.517 4.378 41.251", "Pt 2.675 8.970 38.700", "Pt 5.762 8.131 42.062", "Pt -0.233 13.686 42.652", "Pt 4.391 6.889 39.707", "Si 4.560 9.283 40.292", "Si 6.149 7.815 38.361", "Si -2.068 13.160 41.139", "Pt -1.265 13.039 38.683", "Pt 1.869 11.946 41.986", "Pt 3.650 9.894 42.603", "Pt 0.586 10.658 39.705", "Si 0.578 13.065 40.287", "Si 2.642 11.366 38.584", "Si 1.807 9.294 41.160", "Si 1.191 4.970 43.260", "Pt -0.130 6.064 44.910", "Pt 3.229 5.603 47.969", "Pt -2.734 11.179 48.568", "Pt 1.971 4.300 45.628", "Si 1.235 4.925 49.346", "Si 1.865 6.695 46.286", "Si 3.856 4.835 44.216", "Si -4.637 10.617 47.259", "Pt -0.097 6.026 50.924", "Pt 1.828 4.101 51.614", "Si 1.853 6.643 52.271", "Si 3.778 4.718 50.268", "Si -2.727 8.759 43.205", "Pt -3.987 9.889 44.914", "Pt -0.620 9.456 47.960", "Pt 1.120 7.337 48.565", "Pt -1.885 8.138 45.599", "Si -2.611 8.771 49.344", "Si -2.001 10.524 46.283", "Si -0.008 8.707 44.200", "Si -0.788 6.775 47.254", "Pt -3.946 9.876 50.924", "Pt -2.021 7.951 51.614", "Si -1.996 10.492 52.271", "Si -0.071 8.567 50.268", "Si -1.351 2.407 43.229", "Pt -2.714 3.470 44.897", "Pt 0.667 3.056 47.958", "Pt -5.304 8.617 48.553", "Pt -0.585 1.740 45.621", "Si -1.327 2.364 49.335", "Si -0.702 4.142 46.256", "Si 1.299 2.316 44.245", "Si -7.211 8.053 47.261", "Pt -2.663 3.460 50.924", "Pt -0.738 1.535 51.614", "Si -0.713 4.076 52.271", "Si 1.212 2.151 50.268", "Si -5.268 6.204 43.230", "Pt -6.585 7.279 44.934", "Pt -3.180 6.902 47.950", "Pt -1.459 4.769 48.546", "Pt -4.434 5.584 45.589", "Si -5.179 6.211 49.334", "Si -4.561 7.977 46.259", "Si -2.550 6.159 44.203", "Si -3.359 4.209 47.243", "Pt -6.513 7.309 50.924", "Pt -4.588 5.385 51.614", "Si -4.563 7.926 52.271", "Si -2.638 6.001 50.268", "Si 3.735 7.464 43.260", "Pt 2.409 8.594 44.924", "Pt 5.795 8.187 47.956", "Pt -0.177 13.749 48.553", "Pt 4.512 6.844 45.630", "Si 3.805 7.495 49.339", "Si 4.439 9.256 46.257", "Si 6.412 7.421 44.301", "Si -2.079 13.167 47.255", "Pt 2.470 8.593 50.924", "Pt 4.395 6.668 51.614", "Si 4.420 9.209 52.271", "Si 6.345 7.284 50.268", "Si -0.176 11.248 43.240", "Pt -1.462 12.411 44.931", "Pt 1.948 12.034 47.948", "Pt 3.681 9.909 48.545", "Pt 0.673 10.692 45.616", "Si -0.044 11.341 49.339", "Si 0.560 13.081 46.270", "Si 2.562 11.268 44.262", "Si 1.776 9.327 47.254", "Pt -1.380 12.442 50.924", "Pt 0.545 10.517 51.614", "Si 0.570 13.059 52.271", "Si 2.495 11.134 50.268"]}, "notes_on_the_results": {"warnings": ["At the interface r²SCAN puts N 1.18 eV lower as an interstitial, so the main values aren't those of its lowest site.", "HSE06 puts another of the sites 0.08 eV under r²SCAN's lowest, which the main values keep.", "In r²SCAN the Fermi level of the clean and doped cells lies at or past a band edge of Si. Carriers then limit the shift, which depends on the method's gap and the slab's thickness.", "In HSE06 the Fermi level of the doped cell lies at or past a band edge of Si. Carriers then limit the shift, which depends on the method's gap and the slab's thickness.", "In r²SCAN a site about halfway to the interior of Si differs from the like site there by −0.13 eV, so that reference depends on its depth or its neighbours.", "Inside Si, r²SCAN puts N 0.22 eV lower as an interstitial, so the main value from there isn't counted from its lowest site.", "Inside PtSi, r²SCAN puts N 2.12 eV lower in place of Pt, so the main value from there isn't counted from its lowest site."]}, "run_times": ["r²SCAN relaxation in our DFT code, 50 runs (313 to 314 atoms): 438 to 1,375 s each on 16 vCPUs (AMD EPYC).", "search of the dopant's sites with the learned potential PET-MAD (313 atoms): 2,024 s on 16 vCPUs (Intel Xeon).", "r²SCAN single point in our DFT code, 14 runs (2 to 314 atoms): 3 to 389 s each on 16 vCPUs (AMD EPYC).", "r²SCAN single point in our DFT code, 19 runs (313 to 314 atoms): 438 to 1,524 s each on 32 vCPUs (AMD EPYC).", "r²SCAN relaxation in our DFT code, 2 runs (313 to 314 atoms): 817 to 1,072 s each on 32 vCPUs (AMD EPYC).", "run in our DFT code that needed a larger machine, 4 runs (313 to 314 atoms): 815 to 3,083 s each on 60 vCPUs (AMD EPYC, Intel Xeon).", "r²SCAN single point in our DFT code, 2 runs (313 to 314 atoms): 876 to 1,036 s each on 60 vCPUs (Intel Xeon).", "HSE06 single point in our DFT code, 12 runs (313 to 314 atoms): 331 to 624 s each on 60 vCPUs (AMD EPYC, Intel Xeon).", "HSE06 single point in our DFT code (2 atoms): 7 s on 16 vCPUs (AMD EPYC).", "r²SCAN band edges of a bulk crystal in our DFT code, 2 runs (2 atoms): 5 s each on 16 vCPUs (AMD EPYC).", "HSE06 band edges of a bulk crystal in our DFT code (2 atoms): 7 s on 16 vCPUs (AMD EPYC)."]}